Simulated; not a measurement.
{"conductor": "Al3Sc (L12)", "boundary": "Σ11 (113)[1-10] symmetric tilt boundary", "disorientation_deg": 50.5, "guest": "H as an interstitial", "series": ["The resistance that guests add to the Σ11 (113)[1-10] symmetric tilt boundary of Al3Sc (L12)", "The resistance that H adds to conductors' grain boundaries"], "method": "Landauer transmission at zero bias between two semi-infinite perfect crystals, from plane-wave PAW DFT in our DFT code, in r²SCAN, PBEsol and LAK (the meta-GGA of Lebeda, Aschebrock and Kümmel), all on one structure. The junction's potential comes from a slab of 157 atoms, with about 15 Å or more of each crystal, k-points that span 38 Å or more, a Gaussian smearing of 0.1 eV and no search for lower electronic states. Each crystal's potential comes from a bulk run of its own. The plane waves fade out smoothly around 510 eV in r²SCAN, 480 eV in PBEsol and 570 eV in LAK. The conductance per area, G, is averaged over the electrons' energies at 300 K, with the atoms at rest, and is summed over 684 inequivalent k-points in r²SCAN, which the program refined. With G₁ and G₂ the perfect crystals' ballistic conductances, the specific resistance is 1/G − (1/G₁ + 1/G₂)/2, a formula that takes the arriving electrons' directions to be randomised. 1 fΩ m² is 10⁻¹⁵ Ω m². Those sizes and methods are of the cell with 1.81 guests per nm². The clean boundary has the same cutoffs, in its own repeat.", "structure_found_by": "The clean boundary is flat, ordered and at 0 K. 1,468 trials on interatomic potentials, ranked by the learned potential PET-MAD, proposed its forms, at the crystal's own composition. r²SCAN relaxed the best in a periodic bicrystal, whose boundaries are about 14 Å apart, and this is the lowest that ended soundly, or the simplest that ties with it. It was then set between two perfect crystals at r²SCAN's lattice, which were held at the offset of that bicrystal's grains, and r²SCAN relaxed the 19 Å between them again, in a slab with about 7 Å or more of each. At 0.9 guests per nm², a learned potential proposed the guest's sites, r²SCAN relaxed 6 of them, and the lowest sound one was taken. Each denser cell starts from that site in a smaller repeat, with no new search, so it needn't be the lowest form at its coverage, and whether it would form wasn't calculated. Every cell was relaxed as a bicrystal with guests at one of its two boundaries, whose grains could part and slide, and then between perfect crystals as the clean one was. The guests are an ordered array, and not a random one. The dilute guest had no moment over 0.1 μB, so no cell has spin.", "tests": "On 15 ordered grain boundaries in 11 conductors, 25 Å of each crystal in the slab changed the resistance by at most 0.5%. Relaxing a region about 10 Å thicker around each of those boundaries changed its resistance by at most 2%. As a second code, SIESTA with TBtrans repeated 200 of our smaller ordered boundaries in PBEsol, on the same structures and by the same formula. Of those, 95 had a guest, and 183 were drawn at random. It gave no result on 2 more. Our DFT code's whole resistance differed from SIESTA's by a median 1.3%, and by at most 20%. In seven null tests, in which the guest was the host's own atom in a shaken supercell, the resistance came within 1.5% of the clean boundary's, and our margin for a real change is twice that. Without the refined run, what the guests add in the main method moved by a median 0.2% of the clean boundary's resistance, and by at most 3%, in 51 cells of 19 cases. A null test at copper's coherent twin was then 3.6% off, so without that run the margin is 7% at a boundary that reflects under a tenth.", "lab_check": "We found no usable measurement of what a known amount of an impurity adds to a boundary's resistance. On elemental metals' clean boundaries this method missed its lab check, as in earlier studies, since real polycrystals resisted up to several times as much.", "the_dilute_site": {"about": "In r²SCAN, PBEsol and RPBE, on r²SCAN's structures, scaled to each method's lattice, at a fixed length and at 0 K. A negative energy favours the boundary over the guest's lowest such site in the bulk. In 20 tests, twice the area moved such an energy by about 0.04 eV on average (3 to 6% of the mean size), and by 0.2 eV at most. The lab check above isn't of these energies.", "sort": "an added atom", "distance_from_the_boundary's_plane_A": 0.0, "segregation_energy_eV": {"r²SCAN": -0.81, "PBEsol": -0.67, "RPBE": -0.73}}, "by_coverage": [{"guests_per_nm2": 0.9, "guests'_spacing_along_their_rows_and_between_those_A": [10.0, 11.1], "doubts": ["Some of these results are doubtful; see the notes after them."], "results": {"r²SCAN": {"specific_resistance_fOhm_m2": 1.5, "conductance_per_fOhm_m2": 0.3077, "perfect_crystal's_ballistic_conductance_per_fOhm_m2": 0.572, "percent_of_channels_reflected": 46.2, "program's_estimate_of_the_k_sum's_error_in_the_conductance_percent": 0.7}, "PBEsol": {"specific_resistance_fOhm_m2": 1.49, "conductance_per_fOhm_m2": 0.3094, "perfect_crystal's_ballistic_conductance_per_fOhm_m2": 0.575, "percent_of_channels_reflected": 46.2, "program's_estimate_of_the_k_sum's_error_in_the_conductance_percent": 0.7}, "LAK": {"specific_resistance_fOhm_m2": 1.53, "conductance_per_fOhm_m2": 0.305, "perfect_crystal's_ballistic_conductance_per_fOhm_m2": 0.571, "percent_of_channels_reflected": 46.6, "program's_estimate_of_the_k_sum's_error_in_the_conductance_percent": 0.7}}, "clean_boundary's_specific_resistance_fOhm_m2": {"r²SCAN": 1.74, "PBEsol": 1.71, "LAK": 1.78}, "added_resistance_fOhm_m2": {"r²SCAN": -0.24, "PBEsol": -0.22, "LAK": -0.25}, "added_as_percent_of_the_clean": {"r²SCAN": -14, "PBEsol": -13, "LAK": -14}, "agreement": "All 3 methods with a value have it lower the resistance, by 13% to 14%.", "in_r²SCAN": {"guest's_neighbours_within_1.25_times_its_shortest_bonds_A": {"Al": [1.74], "Sc": [1.86, 1.86]}, "widening_over_the_clean_boundary_A": 0.02, "grains'_slide_from_the_start_A": 0.0, "largest_change_in_a_distance_under_3.5_A_from_the_start_A": 0.02, "guest's_Bader_charge_e": -0.87}, "notes_on_the_results": {"doubts": ["In r²SCAN and PBEsol and LAK this cell or the clean one lacks the second, refined self-consistent run, so their difference is less sure."]}}, {"guests_per_nm2": 1.81, "guests'_spacing_along_their_rows_and_between_those_A": [5.8, 9.6], "doubts": ["Some of these results are doubtful; see the notes after them."], "results": {"r²SCAN": {"specific_resistance_fOhm_m2": 1.32, "conductance_per_fOhm_m2": 0.3256, "perfect_crystal's_ballistic_conductance_per_fOhm_m2": 0.572, "percent_of_channels_reflected": 43.1, "program's_estimate_of_the_k_sum's_error_in_the_conductance_percent": 0.7}, "PBEsol": {"specific_resistance_fOhm_m2": 1.32, "conductance_per_fOhm_m2": 0.3274, "perfect_crystal's_ballistic_conductance_per_fOhm_m2": 0.575, "percent_of_channels_reflected": 43.1, "program's_estimate_of_the_k_sum's_error_in_the_conductance_percent": 0.8}, "LAK": {"specific_resistance_fOhm_m2": 1.35, "conductance_per_fOhm_m2": 0.3225, "perfect_crystal's_ballistic_conductance_per_fOhm_m2": 0.571, "percent_of_channels_reflected": 43.5, "program's_estimate_of_the_k_sum's_error_in_the_conductance_percent": 0.7}}, "clean_boundary's_specific_resistance_fOhm_m2": {"r²SCAN": 1.74, "PBEsol": 1.71, "LAK": 1.78}, "added_resistance_fOhm_m2": {"r²SCAN": -0.41, "PBEsol": -0.4, "LAK": -0.43}, "added_as_percent_of_the_clean": {"r²SCAN": -24, "PBEsol": -23, "LAK": -24}, "agreement": "All 3 methods with a value have it lower the resistance, by 23% to 24%.", "in_r²SCAN": {"guest's_neighbours_within_1.25_times_its_shortest_bonds_A": {"Al": [1.74], "Sc": [1.86, 1.86]}, "widening_over_the_clean_boundary_A": 0.04, "grains'_slide_from_the_start_A": 0.01, "largest_change_in_a_distance_under_3.5_A_from_the_start_A": 0.05, "guest's_Bader_charge_e": -0.87}, "notes_on_the_results": {"doubts": ["In r²SCAN and PBEsol and LAK this cell or the clean one lacks the second, refined self-consistent run, so their difference is less sure."]}}], "the_boundary": {"about": "In r²SCAN, for the clean boundary in the periodic bicrystal. A bond joins unlike atoms within 3.61 Å. An atom is disturbed if its neighbours lie, as a root mean square, over a tenth of the shortest bond from their places in either grain.", "lattice_constants_A": [4.087, 4.087, 4.087], "energy_J_m2": 0.538, "excess_volume_A3_per_A2": 0.29, "repeat's_area_A2": 55.4, "the_boundary's_plane_is": "a mirror", "disturbed_atoms_per_nm2": 21.7, "net_bonds_missing_per_nm2": 7.2, "shortest_distances_A": {"bicrystal": {"Al–Al": 2.71, "Al–Sc": 2.82, "Sc–Sc": 2.94}, "bulk": {"Al–Al": 2.89, "Al–Sc": 2.89, "Sc–Sc": 4.09}}}, "structure_at_1.81_guests_per_nm2": {"guest's_place_among_the_atoms_between_counted_from_0": 32, "repeat_in_the_plane_A": [[5.7793, 0.0, 0.0], [2.8897, 9.584, 0.0]], "lower_crystal": {"fills_the_heights_below_A": 4.456, "vectors_A": [[5.7793, 0.0, 0.0], [2.8897, 9.584, 0.0], [2.8897, 2.6138, 1.2322]], "atoms_A": [["Sc", 4.336, 5.662, 5.072], ["Al", 2.891, 6.098, 7.537], ["Al", 5.781, 6.098, 7.537], ["Al", 4.336, 8.276, 6.304]]}, "atoms_between_A": [["Al", 2.892, 0.863, 5.073], ["Al", 5.78, 0.864, 5.074], ["Al", 7.226, 5.658, 5.083], ["Sc", 4.336, 5.656, 5.079], ["Al", 5.783, 3.481, 6.313], ["Al", 2.891, 3.48, 6.313], ["Al", 4.336, 8.264, 6.311], ["Sc", 7.226, 8.268, 6.313], ["Al", 4.337, 1.301, 7.534], ["Sc", 1.447, 1.295, 7.531], ["Al", 5.779, 6.09, 7.552], ["Al", 2.894, 6.09, 7.552], ["Al", 2.891, 8.698, 8.781], ["Al", 5.782, 8.699, 8.782], ["Al", 1.447, 3.91, 8.799], ["Sc", 4.337, 3.914, 8.801], ["Al", 5.794, 1.729, 9.977], ["Al", 2.874, 1.734, 9.98], ["Sc", 7.227, 6.524, 10.02], ["Al", 4.337, 6.527, 10.045], ["Sc", 4.335, 9.172, 11.244], ["Al", 7.223, 9.102, 11.283], ["Al", 5.792, 4.391, 11.292], ["Al", 2.891, 4.395, 11.305], ["Sc", 4.338, 2.167, 12.344], ["Al", 1.454, 2.187, 12.468], ["Al", 5.768, 7.011, 12.502], ["Al", 2.89, 7.02, 12.504], ["Al", 0.04, 0.024, 13.862], ["Al", 4.306, 4.909, 13.862], ["Sc", 1.44, 4.788, 13.861], ["Al", 2.855, 0.022, 13.862], ["H", 4.624, 3.199, 13.861], ["Al", 2.89, 7.02, 15.219], ["Al", 5.769, 7.011, 15.221], ["Al", 1.454, 2.188, 15.256], ["Sc", 4.338, 2.168, 15.379], ["Al", 2.891, 4.395, 16.418], ["Al", 5.792, 4.393, 16.431], ["Al", 7.224, 9.103, 16.441], ["Sc", 4.336, 9.173, 16.48], ["Al", 4.338, 6.529, 17.678], ["Sc", 7.228, 6.525, 17.703], ["Al", 2.875, 1.734, 17.743], ["Al", 5.795, 1.731, 17.747], ["Sc", 4.337, 3.915, 18.922], ["Al", 1.448, 3.911, 18.924], ["Al", 2.892, 8.699, 18.943], ["Al", 5.783, 8.7, 18.942], ["Al", 5.78, 6.092, 20.172], ["Al", 2.895, 6.091, 20.171], ["Sc", 1.448, 1.297, 20.193], ["Al", 4.338, 1.302, 20.19], ["Al", 5.784, 3.483, 21.41], ["Al", 2.892, 3.482, 21.41], ["Al", 4.337, 8.265, 21.412], ["Sc", 7.227, 8.27, 21.411], ["Al", 2.893, 0.865, 22.65], ["Al", 5.781, 0.865, 22.65], ["Al", 7.227, 5.66, 22.64], ["Sc", 4.337, 5.657, 22.644]], "upper_crystal": {"fills_the_heights_above_A": 23.267, "vectors_A": [[-5.7793, 0.0, 0.0], [-2.8897, -9.584, 0.0], [-2.8897, -2.6138, 1.2322]], "atoms_A": [["Sc", 4.337, 3.921, 18.955], ["Al", 5.782, 3.485, 21.419], ["Al", 2.892, 3.485, 21.419], ["Al", 4.337, 1.307, 20.187]]}}, "run_times": ["r²SCAN relaxation between two leads, in our DFT code (108 atoms): 16 s on one H200.", "r²SCAN relaxation of a bicrystal and its third vector, in our DFT code, 4 runs (88 to 177 atoms): 31 to 100 s each on 32 vCPUs (AMD EPYC, AMD EPYC 9755).", "r²SCAN relaxation between two leads, in our DFT code, 2 runs (109 to 217 atoms): 177 to 408 s each on 32 vCPUs (AMD EPYC 9755, Intel Xeon).", "r²SCAN transmission in our DFT code (313 atoms): 444 s on one H100.", "PBEsol transmission in our DFT code (313 atoms): 428 s on one H100.", "LAK transmission in our DFT code (313 atoms): 569 s on one H100.", "r²SCAN transmission in our DFT code, 2 runs (156 to 157 atoms): 1,008 to 3,602 s each on 32 vCPUs (AMD EPYC, AMD EPYC 9755).", "PBEsol transmission in our DFT code, 2 runs (156 to 157 atoms): 1,845 to 2,728 s each on 32 vCPUs (AMD EPYC 9755).", "LAK transmission in our DFT code, 2 runs (156 to 157 atoms): 2,196 to 3,438 s each on 32 vCPUs (AMD EPYC 9755, Intel Xeon)."]}